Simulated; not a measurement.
{"series": "Guests put into the same voids of amorphous Ta₅₀N₃₂O₁₈, in which only the guest changes", "guest": "Ru", "host": "amorphous Ta₅₀N₃₂O₁₈", "what": "One extra Ru atom, put in turn into each cell's roomiest void and the roomiest that lies 4.5 Å or more from that, and the lowest way that was found out of the place in which it comes to rest. That can be the site of a host atom, which it has pushed away. These are single hops, often uphill or with neighbours moving too, and not a path across the film.", "method": "Plane-wave PAW DFT in our DFT code, in neutral cells at the host's own lattice, with a Gaussian smearing of 0.1 eV and no vibrational terms. r²SCAN relaxed the atoms to about 0.025 eV/Å, and ran climbing-image elastic bands to 0.06, at the one k-point (¼, ¼, ¼) and without the program's default test that a top has only one unstable direction. Its energies are single points with a search for lower electronic states, on a shifted 2×2×2 mesh, with a smooth cutoff centred on 540 eV, and are extrapolated to no smearing. PBEsol and RPBE have the same structures, scaled to the host's volume in that functional, with no relaxation or search of their own, so a very low barrier can come out negative. They start from r²SCAN's state, or for a foreign guest from V to Ni afresh, with a moment on it.", "search": "The learned potential PET-MAD-S 1.6 let the guest fall, up to six times, to any lower state that it found within 2 Å or behind a barrier under 0.3 eV. It then pulled it in up to 16 directions until it rested in a well 2 Å or more away, and relaxed up to six of those paths. r²SCAN ran up to four of the lowest. From r²SCAN's start, another learned potential then made bands to up to 32 points around the guest, and r²SCAN ran up to three of the lowest. Where r²SCAN met a lower start, both searches proposed again from there, for up to six rounds in all. r²SCAN's lowest band from the last start that moves the guest 1.8 Å or more is given, with any that ends in a well preferred.", "definitions": "The solution energy is the cell's with the guest, less the host's and that of an atom of the guest's element. Where the host relaxed to a lower state once the guest was taken out, that state is the reference (host_settled_by_eV). The barrier is the path's top over its start, and the top over the element is the sum of those two. Any settling of the glass along the path counts in its top and end. Where the guest's resting place includes the chief moves of a still lower state, which the same cell reached once a guest was taken out in another run, that one is the reference (host_settled_in_another_run_by_eV). An element's reference is its crystal, relaxed in each functional: hexagonal close-packed Ru. A rate is (kT/h) exp(−barrier/kT), with that prefactor assumed, for a guest that is already at the start. It ignores the hop back, and so is no rate of diffusion. Neighbours lie within 0.45 Å of the sum of the two covalent radii. Charges and volumes are Bader's, and are null where the program warned of unstable basins at or beside the guest, and for Be, whose charges proved erratic. Moments are Hirshfeld's, and in a host that is otherwise no magnet a small one on the cell alone may be an artefact. atoms_near lists those within 3.6 Å of the guest, by their x, y and z from it in Å. band is at the one k-point, and gives each image's distance of the guest from its start in Å, and its energy in eV. Of the other bands, an unfinished one was usually stopped as too high, so its top is no saddle, and one to no well ends under 0.05 eV below its top. band's_warnings are the program's own codes. estimated_change_at_a_relaxed_volume_eV comes from the pressures and the bulk modulus, and isn't included in any value.", "lab_check": "This missed its check. It rests on three loose measurements of Cu's activation energy, with a mark of 25% on average. The last probably includes the energy of solution, and our mean top over the element is 58% under it. We found no value that we could use for amorphous Ta–N, Ta–Si–N, Ti–Si–N, W–N or a carbide. In 32 scored cases in metallic glasses the same barrier was on average 53% off, and too low in all. So these single hops' barriers and rates shouldn't be taken for those of long-range diffusion. No solution energy was checked.", "known_errors": "Sites differ, so in nitrides and carbides a case's mean solution energy has a standard error of about 0.24 eV (34% of its typical size), and its mean barrier one of 0.23 eV (18%). In other hosts those are 0.16 eV (26%) and 0.18 eV (16%). A missed path leaves a barrier too high, and a missed site leaves a solution energy too high and usually its barrier too low. A settling of the glass that no run exposed counts as binding, and leaves a solution energy too low. The later rounds of the search lowered the first round's top by over 0.1 eV in 161 of 791 voids. In 5% of hops the motion across the top is chiefly the host's, so the barrier of the guest's own step may differ. In 15 cases, a search twice as hard from another seed moved 90 solution energies by a mean of 0.24 eV (31% of their mean size): 22 down and 14 up by over 0.1 eV, and at worst by 2.0. It moved 88 barriers by a mean of 0.29 eV (22% of their mean size): 22 down and 24 up by over 0.1 eV, and at worst by 2.5. It moved those 15 cases' mean barriers by a mean of 0.16 eV (12% of their mean size). Going from the one k-point to the mesh moved 1309 barriers of voids and vacancies by a mean of 0.05 eV (5% of their mean size), and a 3×3×3 mesh then moved 16 voids' barriers by a mean of 0.02 eV (1% of their mean size). VASP's r²SCAN, on the same structures, differed from 23 barriers by a mean of 0.005 eV (0.5% of their mean size). The test of a top's order left 13 voids' barriers unchanged, 12 of them in metallic glasses. Three more, in trial cells of nitrides, gave no comparison, as the repeat found a lower start. No larger cell was tried.", "the_host": {"cells": "3 periodic cells with no surface, chosen from four or five for a low energy and no strong Bragg peak, though so small a cell can be partly ordered or demixed. Learned potentials quenched them from the melt (NEP89, under 1 GPa, at about 100 and 600 K/ps; PET-MAD-S 1.6 at about 300 K/ps), with springs to keep hot anions from pairing. The learned PET-MAD-S 1.6 annealed each briefly and kept whichever of 410 or more local disturbances, swaps of unlike atoms among them, lowered it, and r²SCAN relaxed it to about zero stress. Such a glass can still settle further, and a deposited film can be more porous, less pure or crystalline.", "atoms_in_a_cell": {"N": 36, "O": 20, "Ta": 56}, "in_r²SCAN_without_spin": {"density_g_cm3": 13.16, "one_cell's_rough_bulk_modulus_GPa": 230, "states_at_the_Fermi_level_per_eV_and_atom": 0.28, "mean_Bader_charges_e": {"N": -1.71, "O": -1.29, "Ta": 1.56}}}, "over_the_voids": {"solution_energy_eV": {"count": 6, "mean": {"PBEsol": 0.72, "RPBE": 0.96}, "r²SCAN's_range": [-0.57, 2.03], "r²SCAN's_standard_error": 0.46, "methods'_agreement_beyond_0.05_eV": {"on_each_member's_sign": {"agree": 6, "disagree": 0}, "on_each_pair's_order": {"agree": 14, "disagree": 0, "too_close_to_tell": 1}}}, "barrier_eV": {"count": 6, "mean": {"r²SCAN": 1.69, "PBEsol": 1.56, "RPBE": 1.48}, "r²SCAN's_range": [2.57], "r²SCAN's_standard_error": 0.28, "methods'_agreement_beyond_0.05_eV": {"on_each_member's_sign": {"agree": 6, "disagree": 0}, "on_each_pair's_order": {"agree": 12, "disagree": 2, "too_close_to_tell": 1}}}, "top_over_the_element_eV": {"count": 6, "mean": {"r²SCAN": 2.39, "PBEsol": 2.28, "RPBE": 2.44}, "r²SCAN's_range": [1.42, 3.19], "r²SCAN's_standard_error": 0.29, "methods'_agreement_beyond_0.05_eV": {"on_each_member's_sign": {"agree": 6, "disagree": 0}, "on_each_pair's_order": {"agree": 14, "disagree": 0, "too_close_to_tell": 1}}}}, "voids": [{"cell": 1, "solution_energy_eV": {"r²SCAN": -0.47, "PBEsol": -0.51, "RPBE": -0.31}, "barrier_eV": {"r²SCAN": 1.89, "PBEsol": 1.87, "RPBE": 1.7}, "top_over_the_element_eV": {"r²SCAN": 1.42, "PBEsol": 1.35, "RPBE": 1.39}, "end_over_start_eV": {"r²SCAN": 1.6, "PBEsol": 1.46, "RPBE": 1.48}, "log10_of_the_hop's_rate_per_s": {"100 °C": {"r²SCAN": -12.6, "PBEsol": -12.3, "RPBE": -10.1, "spread": 2.5}, "400 °C": {"r²SCAN": -1.0, "PBEsol": -0.8, "RPBE": 0.4, "spread": 1.4}}, "host_settled_in_another_run_by_eV": {"r²SCAN": 0.89}, "in_r²SCAN": {"start's_distance_from_the_void_Å": 3.4, "at_the_start": {"neighbours": {"N": {"count": 1, "shortest_Å": 2.56, "mean_Å": 2.56}, "Ta": {"count": 9, "shortest_Å": 2.48, "mean_Å": 2.82}}, "charge_e": -1.35, "volume_Å³": 20.6, "moment_μB": 0.0}, "host_atoms_displaced_over_1_Å_at_the_start": {"N": 3, "Ta": 4}, "rise_in_the_cell's_pressure_on_insertion_GPa": 2.06, "estimated_change_at_a_relaxed_volume_eV": {"solution_energy": -0.14, "barrier": -0.16}, "at_the_top": {"neighbours": {"O": {"count": 1, "shortest_Å": 2.18, "mean_Å": 2.18}, "Ta": {"count": 6, "shortest_Å": 2.42, "mean_Å": 2.78}}, "charge_e": -1.02, "volume_Å³": 22.0, "moment_μB": 0.0}, "moving_most_across_the_top": "the guest", "at_the_end": {"neighbours": {"O": {"count": 2, "shortest_Å": 2.12, "mean_Å": 2.28}, "Ta": {"count": 9, "shortest_Å": 2.47, "mean_Å": 2.94}}, "charge_e": -0.94, "volume_Å³": 20.2, "moment_μB": 0.0}, "jump_Å": 2.97, "neighbours_left_behind": 7, "other_atoms_that_moved_over_1_Å": [], "band": [[0.0, 0.0], [0.1, 0.19], [0.4, 0.42], [0.9, 0.71], [1.2, 0.66], [1.7, 1.25], [2.4, 1.84], [3.0, 1.47]], "other_bands'_tops_eV": ["2.35", "5.81 (unfinished)", "6.52 (unfinished)", "6.75 (unfinished)"], "moved_with_spin": false, "rise_in_the_cell's_pressure_from_start_to_top_GPa": 1.22}}, {"cell": 1, "doubts": ["Some of these results are doubtful; see the notes after them."], "solution_energy_eV": {"r²SCAN": 2.03, "PBEsol": 2.17, "RPBE": 2.27}, "barrier_eV": {"r²SCAN": 1.15, "PBEsol": 0.78, "RPBE": 1.03}, "top_over_the_element_eV": {"r²SCAN": 3.19, "PBEsol": 2.95, "RPBE": 3.3}, "end_over_start_eV": {"r²SCAN": 0.15, "PBEsol": 0.08, "RPBE": 0.06}, "log10_of_the_hop's_rate_per_s": {"100 °C": {"r²SCAN": -2.7, "PBEsol": 2.4, "RPBE": -1.0, "spread": 5.1}, "400 °C": {"r²SCAN": 4.5, "PBEsol": 7.3, "RPBE": 5.5, "spread": 2.8}}, "in_r²SCAN": {"start's_distance_from_the_void_Å": 2.4, "at_the_start": {"neighbours": {"O": {"count": 3, "shortest_Å": 2.13, "mean_Å": 2.25}, "Ta": {"count": 6, "shortest_Å": 2.28, "mean_Å": 2.84}}, "charge_e": -0.46, "volume_Å³": 18.6, "moment_μB": 0.0, "atoms_near": "O 0.85 1.58 -1.15; O 1.58 -1.63 0.05; Ta -0.61 0.10 2.20; O -0.17 -1.30 -1.94; Ta -1.81 -1.61 -0.50; Ta -1.29 1.92 -1.23; Ta 0.26 -2.41 1.49; N 1.09 -0.80 2.67; O -1.93 0.46 -2.58; Ta 1.61 -2.21 -1.94; N -0.51 -3.37 -0.22; Ta -3.19 1.21 0.62; O -0.19 1.84 3.03; N -1.79 2.89 1.10"}, "host_atoms_displaced_over_1_Å_at_the_start": {}, "rise_in_the_cell's_pressure_on_insertion_GPa": 2.38, "estimated_change_at_a_relaxed_volume_eV": {"solution_energy": -0.11, "barrier": 0.09}, "at_the_top": {"neighbours": {"O": {"count": 3, "shortest_Å": 2.03, "mean_Å": 2.1}, "Ta": {"count": 7, "shortest_Å": 2.6, "mean_Å": 2.91}}, "charge_e": -0.12, "volume_Å³": 16.8, "moment_μB": 0.0}, "moving_most_across_the_top": "N, 4.1 Å from the guest", "at_the_end": {"neighbours": {"O": {"count": 3, "shortest_Å": 1.93, "mean_Å": 2.15}, "Ta": {"count": 6, "shortest_Å": 2.37, "mean_Å": 3.03}}, "charge_e": 0.06, "volume_Å³": 16.5, "moment_μB": 0.0}, "jump_Å": 2.14, "neighbours_left_behind": 6, "other_atoms_that_moved_over_1_Å": ["O 1.8"], "band": [[0.0, 0.0], [0.1, 0.02], [0.4, 0.12], [1.0, 0.51], [1.2, 1.04], [1.2, 1.02], [1.1, 1.09], [1.1, 0.85], [1.5, 0.72], [1.9, 0.74], [2.1, 0.08]], "other_bands'_tops_eV": ["1.51", "1.76 (unfinished)", "2.39 (unfinished)"], "proposed_paths_that_gave_no_band": 1, "moved_with_spin": false, "rise_in_the_cell's_pressure_from_start_to_top_GPa": -1.39}, "notes_on_the_results": {"doubts": ["The motion across the top is chiefly that of other atoms, so the barrier of the hopping atom's own step may differ."]}}, {"cell": 2, "barrier_eV": {"PBEsol": 1.02, "RPBE": 0.84}, "end_over_start_eV": {"PBEsol": 0.51, "RPBE": 0.46}, "log10_of_the_hop's_rate_per_s": {"100 °C": {"r²SCAN": -1.5, "PBEsol": -0.9, "RPBE": 1.5, "spread": 3.0}, "400 °C": {"r²SCAN": 5.2, "PBEsol": 5.5, "RPBE": 6.8, "spread": 1.6}}, "in_r²SCAN": {"start's_distance_from_the_void_Å": 1.3, "at_the_start": {"neighbours": {"N": {"count": 1, "shortest_Å": 2.07, "mean_Å": 2.07}, "O": {"count": 1, "shortest_Å": 2.1, "mean_Å": 2.1}, "Ta": {"count": 5, "shortest_Å": 2.58, "mean_Å": 2.68}}, "charge_e": -0.14, "volume_Å³": 18.7, "moment_μB": 0.0, "atoms_near": "N 0.01 -1.43 -1.49; O 0.88 1.35 1.34; Ta 0.24 -2.55 0.28; O -1.47 1.45 -1.57; Ta 2.04 1.55 -0.42; Ta -0.22 0.29 -2.64; Ta 2.17 -0.97 -1.37; Ta 1.11 -0.06 2.57; O -1.97 -1.80 1.14; O -0.90 0.10 3.12; O 0.72 3.14 -0.44; N 0.48 -2.17 2.38; O 3.42 -0.05 0.13; O -2.89 -1.01 -1.59; O -3.54 0.52 0.27"}, "host_atoms_displaced_over_1_Å_at_the_start": {}, "rise_in_the_cell's_pressure_on_insertion_GPa": -0.15, "estimated_change_at_a_relaxed_volume_eV": {"solution_energy": 0.0, "barrier": -0.04}, "at_the_top": {"neighbours": {"N": {"count": 1, "shortest_Å": 2.07, "mean_Å": 2.07}, "O": {"count": 2, "shortest_Å": 2.21, "mean_Å": 2.24}, "Ta": {"count": 6, "shortest_Å": 2.29, "mean_Å": 3.08}}, "charge_e": 0.04, "volume_Å³": 19.5, "moment_μB": 0.0, "atoms_near": "N 1.12 -0.21 -1.72; O -1.33 -0.58 1.66; O -2.01 0.10 -1.05; Ta 1.19 -1.70 0.97; Ta 0.61 1.64 -2.16; O -0.83 2.61 -1.17; Ta 2.93 -0.02 -0.91; Ta -2.53 -1.75 -1.17; O 1.76 2.28 1.65; O -2.87 1.63 0.74; Ta 1.15 -1.99 -2.54; N 1.61 -2.96 -0.73; O -0.72 0.48 -3.42; N -0.95 -2.56 -2.28; N 1.18 -1.23 3.13; Ta 1.80 0.97 2.96"}, "moving_most_across_the_top": "the guest", "at_the_end": {"neighbours": {"N": {"count": 1, "shortest_Å": 1.92, "mean_Å": 1.92}, "O": {"count": 2, "shortest_Å": 2.0, "mean_Å": 2.14}, "Ta": {"count": 6, "shortest_Å": 2.57, "mean_Å": 2.9}}, "charge_e": 0.02, "volume_Å³": 17.4, "moment_μB": 0.0}, "jump_Å": 2.33, "neighbours_left_behind": 4, "other_atoms_that_moved_over_1_Å": [], "band": [[0.0, 0.0], [0.3, 0.43], [0.8, 0.99], [1.4, 1.09], [1.7, 0.83], [1.9, 0.44], [1.9, 0.51], [2.1, 0.8], [2.3, 0.63]], "band's_warnings": ["neb_end_point"], "other_bands'_tops_eV": ["1.09", "1.10", "1.15", "1.27 (unfinished)", "1.52 (unfinished)"], "moved_with_spin": false, "rise_in_the_cell's_pressure_from_start_to_top_GPa": 1.52}}, {"cell": 2, "doubts": ["Some of these results are doubtful; see the notes after them."], "solution_energy_eV": {"r²SCAN": -0.57, "PBEsol": -0.48, "RPBE": -0.36}, "barrier_eV": {"r²SCAN": 2.4, "PBEsol": 2.25, "RPBE": 1.97}, "top_over_the_element_eV": {"r²SCAN": 1.83, "PBEsol": 1.77, "RPBE": 1.61}, "end_over_start_eV": {"r²SCAN": 1.79, "PBEsol": 1.57, "RPBE": 1.32}, "log10_of_the_hop's_rate_per_s": {"100 °C": {"r²SCAN": -19.5, "PBEsol": -17.5, "RPBE": -13.7, "spread": 5.8}, "400 °C": {"r²SCAN": -4.8, "PBEsol": -3.7, "RPBE": -1.6, "spread": 3.2}}, "host_settled_by_eV": {"r²SCAN": 2.34}, "in_r²SCAN": {"start's_distance_from_the_void_Å": 4.0, "at_the_start": {"neighbours": {"N": {"count": 2, "shortest_Å": 2.07, "mean_Å": 2.09}, "Ta": {"count": 9, "shortest_Å": 2.46, "mean_Å": 2.99}}, "charge_e": -0.68, "volume_Å³": 19.1, "moment_μB": 0.0}, "host_atoms_displaced_over_1_Å_at_the_start": {"N": 2, "O": 2, "Ta": 1}, "rise_in_the_cell's_pressure_on_insertion_GPa": 1.33, "estimated_change_at_a_relaxed_volume_eV": {"solution_energy": 0.1, "barrier": 0.03}, "at_the_top": {"neighbours": {"Ta": {"count": 8, "shortest_Å": 2.36, "mean_Å": 2.79}}, "charge_e": -1.28, "volume_Å³": 20.3, "moment_μB": 0.0}, "moving_most_across_the_top": "the guest", "at_the_end": {"neighbours": {"Ta": {"count": 9, "shortest_Å": 2.38, "mean_Å": 2.83}}, "charge_e": -1.32, "volume_Å³": 19.7, "moment_μB": 0.0}, "jump_Å": 4.04, "neighbours_left_behind": 9, "other_atoms_that_moved_over_1_Å": ["Ta 1.2", "Ta 1.1"], "band": [[0.0, 0.0], [0.1, 0.14], [0.5, 0.44], [0.9, 0.74], [1.2, 0.93], [1.6, 0.95], [2.0, 1.42], [2.8, 2.14], [3.5, 2.31], [3.9, 1.8], [4.0, 1.72]], "other_bands'_tops_eV": ["2.31", "3.24", "3.71", "3.59 (unfinished)", "3.66 (unfinished)", "3.46 (unfinished)"], "moved_with_spin": false, "rise_in_the_cell's_pressure_from_start_to_top_GPa": 1.49}, "notes_on_the_results": {"doubts": ["The host settled by 2.3 eV around this guest, so its cell is no longer quite the one that other guests met."]}}, {"cell": 3, "doubts": ["Some of these results are doubtful; see the notes after them."], "solution_energy_eV": {"r²SCAN": 0.99, "PBEsol": 1.05, "RPBE": 1.34}, "barrier_eV": {"r²SCAN": 1.08, "PBEsol": 1.05, "RPBE": 0.91}, "top_over_the_element_eV": {"r²SCAN": 2.08, "PBEsol": 2.1, "RPBE": 2.25}, "end_over_start_eV": {"r²SCAN": 0.97, "PBEsol": 0.93, "RPBE": 0.89}, "log10_of_the_hop's_rate_per_s": {"100 °C": {"r²SCAN": -1.7, "PBEsol": -1.3, "RPBE": 0.6, "spread": 2.3}, "400 °C": {"r²SCAN": 5.0, "PBEsol": 5.3, "RPBE": 6.3, "spread": 1.3}}, "in_r²SCAN": {"start's_distance_from_the_void_Å": 2.8, "at_the_start": {"neighbours": {"N": {"count": 2, "shortest_Å": 2.12, "mean_Å": 2.13}, "O": {"count": 1, "shortest_Å": 2.43, "mean_Å": 2.43}, "Ta": {"count": 6, "shortest_Å": 2.59, "mean_Å": 2.85}}, "charge_e": -0.03, "volume_Å³": 18.3, "moment_μB": 0.0}, "host_atoms_displaced_over_1_Å_at_the_start": {}, "rise_in_the_cell's_pressure_on_insertion_GPa": 0.28, "estimated_change_at_a_relaxed_volume_eV": {"solution_energy": 0.0, "barrier": -0.02}, "at_the_top": {"neighbours": {"N": {"count": 2, "shortest_Å": 1.99, "mean_Å": 2.18}, "O": {"count": 1, "shortest_Å": 2.1, "mean_Å": 2.1}, "Ta": {"count": 6, "shortest_Å": 2.49, "mean_Å": 2.89}}, "charge_e": 0.05, "volume_Å³": 17.9, "moment_μB": 0.0, "atoms_near": "N -1.37 1.21 -0.78; O 0.88 -1.59 -1.06; N -0.37 -0.30 2.33; Ta -1.87 0.96 1.33; Ta 1.16 1.01 2.02; Ta 0.04 0.94 -2.50; O 2.67 0.38 0.65; Ta -0.29 2.95 -0.33; O 1.94 0.48 -2.29; Ta -0.84 -2.55 -1.90; N 1.62 2.90 0.08; N -2.64 -1.92 -0.92; Ta -2.74 -0.12 -2.01; N -1.05 -0.76 -3.17"}, "moving_most_across_the_top": "N, 6.3 Å from the guest", "at_the_end": {"neighbours": {"N": {"count": 1, "shortest_Å": 2.03, "mean_Å": 2.03}, "O": {"count": 2, "shortest_Å": 2.11, "mean_Å": 2.17}, "Ta": {"count": 7, "shortest_Å": 2.53, "mean_Å": 3.01}}, "charge_e": 0.01, "volume_Å³": 18.2, "moment_μB": 0.0}, "jump_Å": 2.5, "neighbours_left_behind": 7, "other_atoms_that_moved_over_1_Å": ["O 1.3"], "band": [[0.0, 0.0], [0.5, 0.34], [1.1, 0.69], [1.4, 0.79], [1.6, 0.88], [2.1, 0.99], [2.0, 1.08], [2.2, 1.03], [2.3, 0.99], [2.5, 0.83]], "other_bands'_tops_eV": ["1.63 (unfinished)", "2.30 (unfinished)", "2.53 (unfinished)"], "moved_with_spin": false, "rise_in_the_cell's_pressure_from_start_to_top_GPa": 0.9}, "notes_on_the_results": {"doubts": ["The motion across the top is chiefly that of other atoms, so the barrier of the hopping atom's own step may differ."]}}, {"cell": 3, "solution_energy_eV": {"r²SCAN": 0.3, "PBEsol": 0.41, "RPBE": 0.66}, "barrier_eV": {"r²SCAN": 2.57, "PBEsol": 2.42, "RPBE": 2.42}, "top_over_the_element_eV": {"r²SCAN": 2.88, "PBEsol": 2.84, "RPBE": 3.08}, "end_over_start_eV": {"r²SCAN": 1.7, "PBEsol": 1.85, "RPBE": 1.74}, "log10_of_the_hop's_rate_per_s": {"100 °C": {"r²SCAN": -21.9, "PBEsol": -19.8, "RPBE": -19.8, "spread": 2.1}, "400 °C": {"r²SCAN": -6.1, "PBEsol": -5.0, "RPBE": -5.0, "spread": 1.1}}, "in_r²SCAN": {"start's_distance_from_the_void_Å": 0.7, "at_the_start": {"neighbours": {"N": {"count": 1, "shortest_Å": 2.1, "mean_Å": 2.1}, "O": {"count": 1, "shortest_Å": 2.15, "mean_Å": 2.15}, "Ta": {"count": 9, "shortest_Å": 2.41, "mean_Å": 2.94}}, "charge_e": -0.75, "volume_Å³": 17.9, "moment_μB": 0.0, "atoms_near": "N -2.08 0.10 0.29; O -0.34 -1.81 -1.12; Ta 1.32 0.59 1.93; Ta -1.09 2.28 0.50; Ta 1.49 -1.25 -1.76; Ta 2.21 1.55 -0.76; Ta -1.80 -2.20 0.22; O 1.30 0.74 -2.52; Ta -0.52 1.89 -2.31; Ta -1.96 -0.19 2.34; O -0.16 -0.18 3.18; N -2.00 0.46 -2.59; N 0.80 3.04 -1.05; N 1.91 -1.37 2.51; O 3.31 -0.27 -0.95; Ta 2.90 -1.85 0.82; N -0.12 -3.37 1.05; Ta 0.19 -2.35 2.71"}, "host_atoms_displaced_over_1_Å_at_the_start": {"N": 1, "O": 1}, "rise_in_the_cell's_pressure_on_insertion_GPa": 1.07, "estimated_change_at_a_relaxed_volume_eV": {"solution_energy": -0.02, "barrier": -0.07}, "at_the_top": {"neighbours": {"N": {"count": 2, "shortest_Å": 2.02, "mean_Å": 2.06}, "O": {"count": 1, "shortest_Å": 2.02, "mean_Å": 2.02}, "Ta": {"count": 7, "shortest_Å": 2.65, "mean_Å": 2.87}}, "charge_e": -0.06, "volume_Å³": 16.6, "moment_μB": 0.0}, "moving_most_across_the_top": "the guest", "at_the_end": {"neighbours": {"N": {"count": 3, "shortest_Å": 2.01, "mean_Å": 2.21}, "O": {"count": 1, "shortest_Å": 2.49, "mean_Å": 2.49}, "Ta": {"count": 6, "shortest_Å": 2.51, "mean_Å": 2.82}}, "charge_e": -0.04, "volume_Å³": 16.9, "moment_μB": 0.0}, "jump_Å": 3.15, "neighbours_left_behind": 8, "other_atoms_that_moved_over_1_Å": [], "band": [[0.0, 0.0], [0.2, 0.51], [0.7, 1.3], [1.2, 2.12], [1.6, 2.62], [2.2, 2.37], [2.8, 2.05], [3.1, 1.68]], "other_bands'_tops_eV": ["3.12", "2.74 (unfinished)", "2.92 (unfinished)", "3.20 (unfinished)", "3.58 (unfinished)", "2.87 (unfinished)"], "moved_with_spin": false, "rise_in_the_cell's_pressure_from_start_to_top_GPa": 1.12}}], "run_times": ["a search for paths on the learned potential PET-MAD-S 1.6 (113 atoms): 6,184 s on 16 vCPUs (AMD EPYC).", "r²SCAN relaxations and elastic bands in our DFT code, for a guest in a void, 19 runs (113 atoms): 58 to 269 s each on one H200.", "searches for saddles and their ends with a learned potential, and not DFT, 9 runs (113 atoms): 55 to 151 s each on one shared H100.", "a search for paths on the learned potential PET-MAD-S 1.6, 4 runs (113 atoms): 2,078 to 2,995 s each on 4 vCPUs (AMD EPYC).", "searches for lower electronic states, and single points in r²SCAN, PBEsol and RPBE, in our DFT code, 9 runs (112 to 113 atoms): 47 to 169 s each on one H200.", "r²SCAN relaxation of an element's crystal in our DFT code (2 atoms): 23 s on 8 vCPUs (AMD EPYC).", "PBEsol relaxation of an element's crystal in our DFT code (2 atoms): 19 s on 8 vCPUs (AMD EPYC).", "RPBE relaxation of an element's crystal in our DFT code (2 atoms): 15 s on 8 vCPUs (AMD EPYC).", "searches for lower electronic states, and single points in r²SCAN, PBEsol and RPBE, in our DFT code (112 atoms): 52 s on one H100."]}